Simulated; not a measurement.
{"formula": "LaAgOTe", "space_group": "P4/nmm", "property": "point defect", "of": {"defect": "Ag vacancy"}, "method": {"name": "r²SCAN supercell at one k-point, searched from several starting structures in PBEsol, corrected for its size, and set against HSE06's band edges", "program": "VASP 6.6.1, with our DFT code for the band edges and the permittivity, and pydefect 0.10.1 for the correction"}, "notes": ["Charges from +1 to −1 were calculated, in a supercell of 48 atoms whose images lie 9.5 Å apart. There, at one mean-value k-point, away from Γ, VASP relaxed seven defect structures with PBEsol, and then, with r²SCAN, the best at each charge that the defect held. A relaxation stops, often at its first step in the second functional, once it is predicted to gain under 4 meV more in the first or 8 meV in the second, and that gain is counted. One that runs out of steps may have up to 50 meV left. The size correction (after Kumagai and Oba) uses a static permittivity of 17 to 21 by axis.", "The remaining notes are on the crystal's structure and ground state.", "r²SCAN puts Cu's and Ag's filled d levels too high, so such a compound's gap is typically 0.6 to 1.1 eV too narrow, and can close.", "With spin–orbit coupling a gap in r²SCAN is usually too narrow, so it needn't be nearer the real one than the gap without."], "caution": "Some of these results are doubtful; see the notes after them.", "structure": {"origin_choice": 2, "cell": {"a": 4.236, "c": 9.983}, "sites": [["Ag", "2a", 0.75, 0.25, 0], ["La", "2c", 0.25, 0.25, 0.3838], ["O", "2b", 0.75, 0.25, 0.5], ["Te", "2c", 0.25, 0.25, 0.802]], "relaxed_in": "r²SCAN", "starting_structure": "a calculated one, made by putting other elements into a structure from the Materials Project or the Crystallography Open Database and relaxing it with the learned potential PET-OMat"}, "values": {"host_band_gap_eV": 2.4, "stable_charges": [0, -1], "transition_levels": [{"charges": "0/-1", "above_valence_band_eV": 0.03, "below_conduction_band_eV": 2.37, "kind": "shallow acceptor"}], "formation_energy_with_fermi_level_at_valence_band_top_eV": {"0": 0.6, "-1": 0.62}, "formation_energy_with_fermi_level_in_mid_gap_eV": -0.57, "growth_for_these_energies": {"favours_the_defect": "most", "chemical_potentials_from_elements_at_0_K_eV": {"Ag": -0.19}, "in_equilibrium_with": ["elemental Te", "solid La₂O₂Te from the Materials Project"]}, "opposite_growth": {"chemical_potentials_from_elements_at_0_K_eV": {"Ag": 0.0}, "in_equilibrium_with": ["elemental Ag"], "adds_to_formation_energy_eV": 0.19}}, "ground_state": {"method": "r²SCAN", "program": "our DFT code", "energy_above_hull_meV_per_atom": 0, "magnetic_order": "none"}, "notes_on_the_results": {"notes": ["Aligned by the mean electrostatic potential, HSE06's valence-band top lies 0.30 eV below r²SCAN's, and its conduction-band bottom 0.08 eV above r²SCAN's, whose gap is 2.01 eV with the supercell's settings. These values leave out spin–orbit coupling, which narrows the ground state's gap by 0.23 eV. Unless it is said below, a deep level stays put while those edges move, so its depth changes by that edge's shift.", "The level (0/−1) is shallow: no deeper state of its hole was found by a search that began in PBEsol, and a hydrogen-like model with a calculated band mass of 0.71 free-electron masses binds it by roughly 0.025 eV.", "At a charge of −1, its 4 nearest Te (at first 2.90 Å away) move about 0.05 Å inwards, and its 4 nearest Ag (at first 3.00 Å away) move about 0.1 Å inwards.", "Much of the conduction-band bottom lies on La, whose 4f levels r²SCAN misplaces, so the defect's levels are less sure than usual.", "O₂ is taken as no richer than at 1000 K and 1 bar, and all else is at 0 K. With the Fermi level less than 1.77 eV below the conduction-band bottom its energy is below zero, so it would form until it had pushed the Fermi level back."], "on_the_method": {"known_error": "This sort of defect wasn't checked systematically, but donors' levels deeper than 0.1 eV were 0.4 eV from measured ones on average, and anion vacancies' 0.6 eV; formation energies were 0.5 eV off for Schottky and Frenkel pairs, nearly all in halides, and a like calculation of neutral oxygen vacancies was 0.8 eV off."}}, "run_times": {"this_property": ["Our DFT code, r²SCAN single point (8 atoms, 64 k-points): 4 s on 4 vCPUs (AMD EPYC).", "Our DFT code, HSE06 single point with band energies (8 atoms, 64 k-points, bands at 2 k-points): 66 s on 16 vCPUs (Intel Xeon).", "Our DFT code, r²SCAN single point with band energies (8 atoms, 147 k-points, bands at 4 k-points): 6 s on 4 vCPUs (AMD EPYC).", "Our DFT code, r²SCAN DFPT Γ-point phonons, permittivity and Born charges with their ground state (8 atoms, 100 k-points, further k-points of its own for the field's response): 32 s on 16 vCPUs (AMD EPYC).", "pydefect, finite-size charge corrections, 6 runs: 2 to 4 s each on 4 vCPUs (AMD EPYC), summing to 18 s.", "Its runs, timed or not, include those on the perfect crystal, and any on an element, but not those behind its hull of competing phases."]}}